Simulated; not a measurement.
{"property": "capture of carriers at a defect's level", "host": "β-Ga₂O₃", "formula": "Ga2O3", "space_group": "C2/m", "defect": "Al on a site of Ga next to S on a site of O", "symbol": "Al_Ga–S_O", "level": "(+3/+2)", "lies_on": "site 1 of O's 3 kinds (3 Ga at a mean 1.91 Å in the crystal) and site 2 of Ga's 2 kinds (6 O at a mean 2.00 Å in the crystal)", "series": ["Capture at the levels of Al_Ga–S_O in β-Ga₂O₃", "Capture at the (+3/+2) level of Al_Ga in β-Ga₂O₃, alone and with a neighbouring defect", "Capture at the (+3/+2) level of S_O in β-Ga₂O₃, alone and with a neighbouring defect"], "method": "Every value is calculated by DFT, and not measured, in our plane-wave PAW DFT code. Each is under its method's name: the screened hybrid HSE06; DD-r²SCAN, which is r²SCAN with a share of 1/ε∞ = 0.265 of unscreened exact exchange; the middle-range hybrid HISS; or plain r²SCAN, whose gap is too narrow. The cell has 170 sites, on r²SCAN's lattice, with one mean-value k-point and smooth cutoffs centred on 510 eV (HSE06 and HISS) and 540 eV (DD-r²SCAN and r²SCAN). Each charge's start came from a search of many sites, shapes and spins in r²SCAN and HSE06, on an earlier build. HSE06 relaxed those starts. To find two states that a downhill path joins, one charge's structure is then given the other charge and relaxed. Each method relaxed both states at those spins, and followed each along the line through the minima, with closed shells kept unpolarised. Lower electronic states were searched for at both minima's structures, and not at the other points. The points take a looser SCF tolerance than the default, which moved a test's energy by under 0.2 meV. Where the carrier leaves its orbital on the defect, the difference of the two curves is extended as a straight line. Levels have Kumagai and Oba's correction (Phys. Rev. B 89, 195205), and count from that method's own band edges. The ions beyond the cell are added, as a second vibration that a point charge displaces, to the relaxation energies, Huang–Rhys factors, light, barriers and cross-sections. Cross-sections follow Alkauskas, Yan and Van de Walle (Phys. Rev. B 90, 075202), on each method's anharmonic curves. All take HSE06's electron–phonon coupling with the bands within 26 meV of the edge, uncorrected for the cell's charge, and a point charge's Sommerfeld factor at HSE06's harmonic mean mass. That analysis is by our own code. There is no spin–orbit coupling, dispersion term, vibrational entropy or narrowing of the gap by vibrations.", "lab_check": {"result": "This kind missed most of the marks that were set before it was compared with measurements. Only its levels passed. The figures are HSE06's, mostly for Si, Ge and GaN, and no gate oxide or silicon nitride was checked.", "levels": "Passed in HSE06 and DD-r²SCAN, and missed in the other two. 55 of 57 were found, and missed by 0.13 eV on average (10% of the gap), and by up to 0.67. DD-r²SCAN's missed by 0.13, HISS's by 0.18 and r²SCAN's by 0.28. Differences within a host missed by 0.14 eV, which is 90% of their mean size, though those over 0.2 eV had the right sign in 93% of pairs. The only three in oxides (Ga₂O₃ and ZnO) were all about 0.4 eV too shallow (34 to 71% of their depth). HSE06's gaps of GaN and AlN are 8% too narrow, and the other hybrids' 5 to 16% too wide. Oxides' gaps may be further off.", "relaxation_energies": "Missed. 20 were too large by 0.17 eV on average (53% of the measured mean), as an offset and not a factor, and the other hybrids' were larger still. In GaN about 0.07 eV of that comes from how the measured ones are defined. Changes within a host were good to 28%, and those over 0.1 eV had the right sign in 96% of pairs. Ten phonon energies were 37% too low, largely as they leave out the ions beyond the cell.", "light": "Missed. All 16 energies were too low, by 0.45 eV on average (17%; DD-r²SCAN's missed by 12% and HISS's by 11%) and by up to 1.3 in ZnO, though changes over 0.2 eV within a host all had the right sign. Ten widths in GaN were within 11% on average, but their order was unreliable.", "cross_sections": "Missed badly. 30 of 44 got a value. The 16 that release under three times their relaxation energy were off by a median factor of 10, and by up to 10⁵. The other 14 were off by a median factor of about 6,000, and by up to 10¹⁰ or more, nearly all too low, as were all 7 at attractive centres.", "barriers": "Missed. The cross-sections' own had a value for only 11, which missed by 0.02 eV on average, or as much as their size. Of the 16 classical barriers on the curves, 8 were under 0.1 eV, and the rest were 0.12 to 2.3 eV. So a high barrier or a small cross-section here doesn't show that the real capture is slow."}, "known_error": "A random sample, of 69 levels of 25 defects, was repeated in HSE06 in a cell about twice as large, at one k-point. In gaps over 2 eV the levels moved by 0.3% of the gap on average, the relaxation energies by 1.5% of their mean and the barriers by 5% of theirs. In narrower gaps those were 1.3%, 7% and 27%, the last mostly in a few cases. Cross-sections typically moved under twofold, but at worst by over 10⁵ (in Ge). By the later, fuller set of those repeats, about one in nine distances between the minima, and one in seven Huang–Rhys factors, moved by 10% or more. Searching 26 crossings in all coordinates changed their barriers by about 20% of their mean, and lowered 5 by over 0.1 eV. In a small cell, VASP's HSE06 repeated 172 sums of the two relaxation energies to 0.3% of their mean in the wider gaps, and to 0.5% in the narrower. In one more it ended in another electronic state, and was 55% higher. A barrier that rests on an extended curve is rough. Searching 61 defects again, with three times the random moves, found a lower state at 7 of their 183 stable charges (4%).", "definitions": "Q is the mass-weighted distance along the straight line from the higher charge's minimum (x = 0) to the lower's (x = 1). A charge's relaxation energy is its energy at the other's structure above its own minimum. Its phonon energy is from the cell's curvature along Q about that minimum, and its Huang–Rhys factor counts the phonons in its relaxation. A barrier on the curves is the least classical energy at which the two states meet, with the carrier at its band's edge. Tunnelling or a crossing off the line can make a real activation energy far lower, and a repulsive centre's field adds to it. Marcus's is (released − λ)²/4λ, for the mean relaxation energy λ, where the two are within twofold. A capture is inverted if it releases more than the final charge's relaxation energy. Light's energies are vertical ones, between the level and that band's edge. They're given where they lie in the gap and both charges keep the carrier on the defect, and don't show that it glows. A width is at half height, for a Gaussian. It takes one vibration along the line for all those in the cell, and so is narrower than they would give wherever soft and stiff ones both take part. A cross-section is for direct capture by many phonons alone, into one final structure, and is the coefficient over √(3kT/m), with the density-of-states mass. It leaves out capture through excited or hydrogen-like states, other vibrations, Auger capture and light, so a real one can be far larger. The carrier is taken to be in its band, though many oxides trap holes by themselves. A host's atom between the sites, with an empty site beside it, has sometimes just swung aside by about 1 Å, with its bonds whole. A small v is a vacancy.", "notes_with_values_in_HSE06_unless_they_name_another_method": ["In this host HSE06 traps a hole with no defect, about 0.24 eV from its band's edge. So a defect binds one only by as much as its level is deeper than that.", "Some of these results are doubtful; see the notes after them."], "band_gap_eV": {"HSE06": 4.21, "DD-r²SCAN": 5.54, "HISS": 5.39, "r²SCAN": 3.02}, "level_above_valence_band_eV": {"HSE06": 0.6, "DD-r²SCAN": 1.27, "HISS": 1.15, "r²SCAN": -0.15}, "distance_between_the_minima_u½Å": {"HSE06": 2.92, "DD-r²SCAN": 2.95, "HISS": 2.96, "r²SCAN": 2.71}, "longest_move_of_an_atom_Å": {"HSE06": 0.18, "DD-r²SCAN": 0.18, "HISS": 0.18, "r²SCAN": 0.16}, "part_of_each_relaxation_energy_from_ions_beyond_the_cell_eV": 0.3, "states": [{"charge": 3, "net_spin_μB": 1, "structure_in_HSE06": "One Al lies 0.33 Å from a 6-fold site of Ga, with 5 O at 1.82 to 1.97 Å and 1 S at 2.48 Å. One S lies 0.81 Å from a 3-fold site of O, with 1 O at 1.57 Å, 1 Ga at 2.35 Å and 1 Al at 2.48 Å. Those two atoms are 2.48 Å apart. Of the host's other atoms, these have drawn apart: Ga–O from 1.94 to 2.92 Å.", "relaxation_is_a_rough_one_from_an_extended_curve_in": "r²SCAN", "relaxation_energy_eV": {"HSE06": 1.09, "DD-r²SCAN": 1.2, "HISS": 1.25, "r²SCAN": 0.92}, "phonon_energy_meV": {"HSE06": 29, "DD-r²SCAN": 30, "HISS": 31, "r²SCAN": 27}, "Huang_Rhys_factor": {"HSE06": 31.0, "DD-r²SCAN": 34.0, "HISS": 35.0, "r²SCAN": 27.0}}, {"charge": 2, "net_spin_μB": 0, "structure_in_HSE06": "One Al lies on a 6-fold site of Ga, with 5 O at 1.85 to 2.03 Å and 1 S at 2.37 Å. One S lies 0.66 Å from a 3-fold site of O, with 1 O at 1.67 Å, 2 Ga at 2.24 to 2.67 Å and 1 Al at 2.37 Å. Those two atoms are 2.37 Å apart. Of the host's other atoms, these have drawn apart: Ga–O from 1.94 to 2.95 Å.", "relaxation_energy_eV": {"HSE06": 1.23, "DD-r²SCAN": 1.31, "HISS": 1.34, "r²SCAN": 1.09}, "phonon_energy_meV": {"HSE06": 31, "DD-r²SCAN": 32, "HISS": 32, "r²SCAN": 31}, "Huang_Rhys_factor": {"HSE06": 34.0, "DD-r²SCAN": 36.0, "HISS": 36.0, "r²SCAN": 30.0}}], "electron_capture": {"reaction": "Al_Ga–S_O(+3) + e⁻ → Al_Ga–S_O(+2)", "centre": "attractive", "energy_released_eV": {"HSE06": 3.61, "DD-r²SCAN": 4.27, "HISS": 4.24, "r²SCAN": 3.17}, "barrier_rests_on_an_extended_curve_in": "r²SCAN", "Marcus's_barrier_eV": {"HSE06": 1.29, "DD-r²SCAN": 1.81, "HISS": 1.66, "r²SCAN": 1.16}, "emitted_light_eV": {"HSE06": 2.37, "DD-r²SCAN": 2.96, "HISS": 2.9, "r²SCAN": 2.08}, "its_width_at_0_K_eV": {"HSE06": 0.54, "DD-r²SCAN": 0.55, "HISS": 0.56, "r²SCAN": 0.52}, "absorbed_light_that_frees_the_carrier_eV": {"DD-r²SCAN": 5.47}, "doubts_on_the_cross_section": "An attractive centre often captures much faster through its hydrogen-like states.", "direct_multiphonon_cross_section_at_300_K_cm²": {"HSE06": "under 1e-24", "DD-r²SCAN": "under 1e-24", "HISS": "under 1e-24", "r²SCAN": 5.3e-24}, "in_HSE06": {"coupling_eV_per_u½Å": 0.0043, "coupling_taken_at": "Al_Ga–S_O(+2)", "Sommerfeld_factor_at_300_K": 23.0}}, "hole_capture": {"reaction": "Al_Ga–S_O(+2) + h⁺ → Al_Ga–S_O(+3)", "centre": "repulsive", "energy_released_eV": {"HSE06": 0.6, "DD-r²SCAN": 1.27, "HISS": 1.15, "r²SCAN": -0.15}, "barrier_rests_on_an_extended_curve_in": "DD-r²SCAN", "barrier_on_the_curves_eV": {"HSE06": 0.06, "DD-r²SCAN": 0.0, "HISS": 0.0}, "Marcus's_barrier_eV": {"HSE06": 0.07, "DD-r²SCAN": 0.0, "HISS": 0.0, "r²SCAN": 0.33}, "emitted_light_eV": {"DD-r²SCAN": 0.07}, "absorbed_light_that_frees_the_carrier_eV": {"HSE06": 1.83, "DD-r²SCAN": 2.58, "HISS": 2.49, "r²SCAN": 0.94}, "doubts_on_the_cross_section": "A point charge overstates the repulsion of so heavy or weakly screened a carrier.", "direct_multiphonon_cross_section_at_300_K_cm²": {"HSE06": "under 1e-24", "DD-r²SCAN": 5.7e-24, "HISS": 5e-24, "r²SCAN": "under 1e-24"}, "in_HSE06": {"coupling_eV_per_u½Å": 0.0074, "coupling_taken_at": "Al_Ga–S_O(+3)", "Sommerfeld_factor_at_300_K": 2.8e-09}}, "agreement_between_methods": {"the_level_lies": {"in the gap's lower half": "HSE06, DD-r²SCAN and HISS", "outside the gap": "r²SCAN"}, "the_lower_barrier_on_the_curves_is": {"the hole's": "HSE06, DD-r²SCAN, HISS and r²SCAN"}, "the_electron's_capture_is": {"inverted": "HSE06, DD-r²SCAN, HISS and r²SCAN"}, "the_hole's_capture_is": {"not inverted": "HSE06, HISS and r²SCAN", "inverted": "DD-r²SCAN"}, "range_of_λ_among_the_hybrids_as_percent_of_its_mean": 11}, "atoms_in_HSE06": {"orbital_that_takes_the_carrier": "By Löwdin's projections at x = 0.5 and one k-point, which can make like atoms differ, it has 53% on S1 (mostly p), 16% on O1 (mostly p) and 5% on O7 (mostly p), and 2% on the half of the atoms that is furthest from the defect.", "bonds_and_near_distances_that_change_most_Å_from_+3_to_+2": ["Ga2–S1 2.920 → 2.672", "Ga3–O1 2.353 → 2.197", "Al1–S1 2.483 → 2.370", "Ga1–S1 2.354 → 2.242", "O8–Ga4 2.178 → 2.072", "O1–S1 1.570 → 1.672"], "columns": "atom | place at x = 0, in Å from the defect's middle | move to x = 1, in Å | moments at x = 0 and 1, in μB | Bader charges likewise", "nearest_atoms": ["Al1 | -0.50 -0.66 0.93 | 0.03 -0.01 -0.09 | 0.02 0.00 | 2.57 2.57", "S1 | 0.50 0.66 -0.93 | -0.06 0.12 0.12 | 0.54 0.00 | 0.48 -0.11", "O1 | 1.86 -0.03 -1.29 | 0.00 0.07 -0.02 | 0.18 0.00 | -1.26 -1.24", "O2 | -0.62 -2.00 2.15 | 0.01 0.01 -0.03 | 0.00 0.00 | -1.46 -1.46", "O3 | -2.23 -0.47 0.33 | -0.01 -0.02 -0.01 | 0.01 0.00 | -1.44 -1.44", "O4 | -0.12 -1.95 -0.41 | 0.00 -0.08 -0.01 | 0.05 0.00 | -1.41 -1.44", "O5 | 1.38 -0.51 1.46 | 0.02 -0.01 -0.01 | 0.00 0.00 | -1.42 -1.42", "O6 | -0.62 0.99 1.99 | 0.02 0.01 0.00 | 0.00 0.00 | -1.43 -1.41", "Ga1 | -0.73 1.03 -2.90 | 0.03 -0.03 0.18 | 0.01 0.00 | 1.90 1.87", "O7 | 2.33 2.57 -1.77 | 0.06 0.07 0.01 | 0.05 0.00 | -1.31 -1.33", "Ga2 | -0.49 2.72 0.89 | 0.07 -0.02 -0.06 | 0.01 0.00 | 2.00 1.99", "O8 | 1.42 2.51 1.31 | 0.05 0.07 0.07 | 0.03 0.00 | -1.33 -1.34", "Ga3 | 2.75 1.19 -3.08 | -0.06 -0.01 0.10 | 0.00 0.00 | 2.04 2.05", "Ga4 | 1.32 4.11 2.78 | 0.01 -0.01 0.00 | 0.00 0.00 | 2.05 2.05"]}, "curves_in_HSE06": {"columns": "x | Q in u½Å | the cell's energy in eV above its own minimum, of Al_Ga–S_O(+3) | of Al_Ga–S_O(+2). Brackets mark a point that the curve leaves out, as one charge's electrons are changing their state there or before it, and a dash one that wasn't obtained.", "points": ["-1.74 | -5.09 | 2.596 | (6.316)", "-1.28 | -3.73 | 1.399 | 4.593", "-0.84 | -2.45 | 0.602 | 3.065", "-0.41 | -1.20 | 0.143 | 1.835", "0.00 | 0.00 | 0.000 | 0.938", "0.25 | 0.73 | 0.052 | 0.533", "0.50 | 1.46 | 0.206 | 0.239", "0.75 | 2.19 | 0.456 | 0.060", "1.00 | 2.92 | 0.793 | 0.000", "1.38 | 4.03 | (1.328) | 0.144", "1.77 | 5.18 | – | 0.607", "2.17 | 6.33 | – | 1.407", "2.58 | 7.52 | – | 2.609"]}, "host_crystal": {"primitive_cell_Å": ["0.0000 3.0398 0.0000", "-1.3888 0.0000 5.6410", "6.1283 -1.5199 0.0022"], "supercell_matrix": [[-2, -2, -1], [-4, 1, 0], [1, -1, -2]], "nearest_image_Å": 12.6, "means_over_directions_in_r²SCAN": {"optical_permittivity": 3.78, "static_permittivity": 11.0, "mean_longitudinal_optical_phonon_meV": 80}, "masses_of_one_band_and_valley_in_HSE06": {"electron": {"density_of_states": 0.27, "harmonic_mean": 0.27}, "hole": {"density_of_states": 3.7, "harmonic_mean": 3.6}}}, "notes_on_the_results": {"notes_with_values_in_HSE06_unless_they_name_another_method": ["Al_Ga–S_O(+3) is never the lowest charge (a negative U), by at least 0.66 eV: +4 and +2 are equal at 1.26 eV from the valence band's edge, though their lowest states and its own aren't all on one kind of site.", "In the search for starts this pair at +3 and +2 lay above its separated parts at every Fermi level, so there it isn't bound, and would last only while they can't move.", "In r²SCAN the level lies outside the gap, so one of the two charges would give up its carrier to a band."]}, "run_times": ["HSE06 relaxation and search for lower electronic states in our DFT code, 3 runs (170 atoms): 22 to 30 s each on one H100.", "HSE06 in our DFT code: both charges' relaxations, the points of both curves, and the searches for lower electronic states (170 atoms): 189 s on one H100.", "HSE06 relaxation of the perfect supercell, and band edges in the primitive cell, in our DFT code (170 atoms): 19 s on one H200.", "HSE06 electron–phonon couplings with the band edges in our DFT code (170 atoms): 165 s on one H100.", "DD-r²SCAN in our DFT code: both charges' relaxations, the points of both curves, and the searches for lower electronic states (170 atoms): 255 s on one H100.", "DD-r²SCAN relaxation of the perfect supercell, and band edges in the primitive cell, in our DFT code (170 atoms): 17 s on one H200.", "HISS in our DFT code: both charges' relaxations, the points of both curves, and the searches for lower electronic states (170 atoms): 269 s on one H100.", "HISS relaxation of the perfect supercell, and band edges in the primitive cell, in our DFT code (170 atoms): 51 s on one H200.", "r²SCAN in our DFT code: both charges' relaxations, the points of both curves, and the searches for lower electronic states (170 atoms): 874 s on 32 vCPUs (Intel Xeon 6975P-C).", "r²SCAN relaxation of the perfect supercell, and band edges in the primitive cell, in our DFT code (170 atoms): 20 s on 32 vCPUs (AMD EPYC)."]}